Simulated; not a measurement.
{"formula": "HfZrTiNi3PdAs4", "space_group": "Pm", "property": "electric field gradients and quadrupole couplings", "method": {"name": "r²SCAN", "program": "our DFT code", "known_error": "In our tests on 74 crystals, 83 quadrupole couplings of various elements lay typically 10% from the measured ones, and within 25% four times in five, though small ones can be far off."}, "notes": ["The gradients are for atoms at rest. Vzz is the tensor's principal value of largest size. A coupling is the size of eQVzz/h, for the isotope's tabulated quadrupole moment Q (Stone, IAEA, INDC(NDS)-0833, 2021). A site's number counts its element's sites in the structure's order.", "Spin–orbit coupling is left out, which can move the gradients at and beside Hf. In our tests it moved some heavy elements' by next to nothing, and Bi's in Bi₂Se₃ by over half."], "caution": "Some of these results are doubtful; see the notes after them.", "structure": {"cell": {"a": 6.352, "b": 3.8, "c": 7.248, "beta": 90.81}, "sites": [["Hf", "1a", 0, 0, 0], ["Zr", "1b", 0.0689, 0.5, 0.6176], ["Ti", "1a", 0.5078, 0, 0.1341], ["Ni", "1a", 0.3887, 0, 0.7503], ["Ni", "1a", 0.9152, 0, 0.3632], ["Ni", "1b", 0.1649, 0.5, 0.2501], ["Pd", "1b", 0.6829, 0.5, 0.8717], ["As", "1a", 0.3044, 0, 0.4267], ["As", "1a", 0.7644, 0, 0.6623], ["As", "1b", 0.2952, 0.5, 0.9428], ["As", "1b", 0.7763, 0.5, 0.2185]], "relaxed_in": "r²SCAN", "starting_structure": "a calculated one from the Open Quantum Materials Database"}, "values": {"sites": {"Hf": {"Vzz_1e21_V_per_m2": -8.78, "asymmetry": 0.2, "isotope": "177Hf", "quadrupole_coupling_size_MHz": 716, "highest_NQR_line_MHz": 153}, "Zr": {"Vzz_1e21_V_per_m2": 5.65, "asymmetry": 0.91, "isotope": "91Zr", "quadrupole_coupling_size_MHz": 24.0, "highest_NQR_line_MHz": 6.45}, "Ti": {"Vzz_1e21_V_per_m2": -2.43, "asymmetry": 0.67, "isotope": "49Ti", "quadrupole_coupling_size_MHz": 14.5, "highest_NQR_line_MHz": 2.96}, "Ni1": {"Vzz_1e21_V_per_m2": 0.83, "asymmetry": 0.19, "isotope": "61Ni", "quadrupole_coupling_size_MHz": 3.24, "highest_NQR_line_MHz": 1.63}, "Ni2": {"Vzz_1e21_V_per_m2": -1.05, "asymmetry": 0.67, "isotope": "61Ni", "quadrupole_coupling_size_MHz": 4.1, "highest_NQR_line_MHz": 2.2}, "Ni3": {"Vzz_1e21_V_per_m2": 3.27, "asymmetry": 0.23, "isotope": "61Ni", "quadrupole_coupling_size_MHz": 12.8, "highest_NQR_line_MHz": 6.46}, "Pd": {"Vzz_1e21_V_per_m2": null}, "As1": {"Vzz_1e21_V_per_m2": 13.7, "asymmetry": 0.84, "Vzz_axis": "at 41° to its shortest bond (to Ni)", "isotope": "75As", "quadrupole_coupling_size_MHz": 103, "highest_NQR_line_MHz": 57.3}, "As2": {"Vzz_1e21_V_per_m2": 2.5, "asymmetry": 0.32, "Vzz_axis": "at 41° to its shortest bond (to Ni)", "isotope": "75As", "quadrupole_coupling_size_MHz": 18.8, "highest_NQR_line_MHz": 9.55}, "As3": {"Vzz_1e21_V_per_m2": 4.24, "asymmetry": 0.64, "Vzz_axis": "at 18° to its shortest bond (to Ni)", "isotope": "75As", "quadrupole_coupling_size_MHz": 31.9, "highest_NQR_line_MHz": 17.0}, "As4": {"Vzz_1e21_V_per_m2": 10.6, "asymmetry": 0.29, "Vzz_axis": "towards a neighbouring Pd", "isotope": "75As", "quadrupole_coupling_size_MHz": 80.0, "highest_NQR_line_MHz": 40.5}}}, "ground_state": {"method": "r²SCAN", "program": "our DFT code", "energy_above_hull_meV_per_atom": 29, "magnetic_order": "none"}, "notes_on_the_results": {"notes": ["In 10²¹ V/m², Vzz comes out as +2.51 (asymmetry 0.46) at Pd. That isn't given as a value, since it's what is left of large parts that cancel, on which our codes have disagreed.", "By Löwdin's projections, As1's p orbital along the axis of Vzz holds 1.20 electrons, and the two across it 1.33 each on average; As3's p orbital along the axis of Vzz holds 1.31 electrons, and the two across it 1.32 each on average; As4's p orbital along the axis of Vzz holds 1.22 electrons, and the two across it 1.33 each on average. These counts move charge from anions to cations, so they compare only between sites with like neighbours, and to about 0.03 electron. In our tests an imbalance of under 0.2 electron followed the gradient poorly.", "The gradient at Ni1, Ni2 and Ni3 is less sure than the known error says. In our repeats of gradients over 0.3 × 10²¹ V/m² that passed our other checks, our DFT code's and VASP's sizes differed by over a quarter at 17 of 48 sites of Ni and 12 of 44 of Ir, against 4% of all others.", "At Hf, Zr, Ti, Ni1, Ni2 and Ni3, a coarser mesh of k-points may change the gradient by up to a quarter, or by 0.04 × 10²¹ V/m² where it is small.", "Where the asymmetry is near 1, Vzz's sign and axis say little."]}, "run_times": {"this_property": ["Our DFT code, r²SCAN single point with electric field gradients, 2 runs (11 atoms): 24 s (512 k-points) and 57 s (1,092 k-points) on 16 vCPUs (AMD EPYC).", "Our DFT code, r²SCAN single point (11 atoms, 512 k-points): 41 s on 16 vCPUs (AMD EPYC).", "Together these used 33 vCPU-minutes."]}}